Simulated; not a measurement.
{"formula": "Sn3Se4", "space_group": "C2/m", "property": "band gap", "method": {"name": "HSE06, without phonons or spin–orbit coupling, but for the values that name the coupling", "program": "dft", "known_error": "In our tests HSE06 closed several narrow gaps, of up to 0.3 eV, and an optical one of 0.75 eV. A zero can also be false where the real crystal has a lower symmetry."}, "notes": ["The calculation keeps the crystal's symmetry, so it could miss a gap that needs orbitals or charges to order, or atoms to pair."], "caution": "The crystal's structure or ground state is in some doubt; see the notes after the results.", "values": {"band_gap_eV": 0.0, "band_gap_with_spin_orbit_eV": 0.0}, "structure": {"cell": {"a": 15.447, "b": 3.996, "c": 6.934, "beta": 115.95}, "sites": [["Sn", "2a", 0, 0, 0], ["Sn", "4i", 0.2639, 0, 0.2762], ["Se", "4i", 0.125, 0, 0.4535], ["Se", "4i", 0.3735, 0, 0.0292]], "relaxed_in": "r²SCAN+rVV10", "starting_structure": "a calculated one from the Alexandria database"}, "ground_state": {"method": "r²SCAN+rVV10", "program": "dft", "energy_above_hull_meV_per_atom": 67, "band_gap_eV": 0.0, "band_gap_with_spin_orbit_eV": 0.0, "magnetic_order": "none"}, "notes_on_the_results": {"notes": ["When HSE06 is made self-consistent with spin–orbit coupling, there is still no gap.", "The remaining notes are on the crystal's structure and ground state.", "Another structure of this formula, one from Alexandria in space group R-3m, lies 27 meV per atom below the crystal."]}, "run_times": {"this_property": ["HSE06 single point with band energies (7 atoms, 80 k-points, bands at 11 k-points): 2.5 min on 16 vCPUs (AMD EPYC).", "r²SCAN+SOC single point with band energies (7 atoms, 135 k-points, with a search for the band edges over many further k-points): 30 s on 16 vCPUs (AMD EPYC).", "HSE06+SOC single point with band energies (7 atoms, 80 k-points, bands at 2 k-points): 7.3 min on 32 vCPUs (Intel Xeon).", "r²SCAN single point (7 atoms, 48 k-points): 8 s on 4 vCPUs (AMD EPYC).", "r²SCAN single point (7 atoms, 480 k-points): 9 s on 16 vCPUs (AMD EPYC).", "r²SCAN single point with band energies (7 atoms, 240 k-points, bands at 296 k-points): 8 s on 16 vCPUs (AMD EPYC).", "Together these used 4.8 vCPU-hours."]}}